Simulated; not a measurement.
{"formula": "SrBi2S4", "space_group": "Cmcm", "property": "relaxed structure and formation energy", "method": {"name": "r²SCAN+rVV10", "program": "dft"}, "notes": ["A learned potential took the relaxation's first steps, and DFT finished it. No distortion of lower symmetry was looked for, except any that an order of spins or orbitals brings, so the crystal may be unstable against one.", "The values with spin–orbit coupling rest on a further run, with no atom moved. All the others leave it out. In our tests on four compounds of Pb, formation energies lay 0.12 eV per atom below measured enthalpies on average without the coupling, and 0.03 below with it.", "The hull is built from a list of measured and predicted phases of these elements, in the same method. Most of those were relaxed by a learned potential and then loosely by DFT, which in a few left the potential's cell as it was.", "Without spin–orbit coupling, which lowers free atoms of Tl, Pb, Bi and Po, the cohesive energy is too high.", "A label such as S1 counts that element's sites, in the structure's order.", "The formation energy is relative to fcc Sr (ferromagnetic in r²SCAN+rVV10, unlike the real metal; the moments lower that metal by about 8 meV per Sr atom), rhombohedral Bi and orthorhombic S₈.", "Its two gaps alone don't show whether spin–orbit coupling has inverted the bands.", "Without spin–orbit coupling, the gap in r²SCAN+rVV10 of a compound of Pb, Bi or Po can be far wider than the real one, as it is in PbTe and Bi₂Te₃.", "With spin–orbit coupling a gap in r²SCAN+rVV10 is usually too narrow, unless the bands are inverted, so it needn't be nearer the real one than the gap without."], "values": {"formation_energy_eV_per_atom": -1.028, "energy_above_hull_meV_per_atom": 21, "cohesive_energy_eV_per_atom": 3.79, "band_gap_eV": 1.28, "gap_is_direct": true, "least_direct_gap_eV": 1.28, "density_g_per_cm3": 5.78, "volume_Å3_per_atom": 25.99, "magnetic_order": "none", "formation_energy_with_spin_orbit_eV_per_atom": -0.929, "band_gap_with_spin_orbit_eV": 0.51, "least_direct_gap_with_spin_orbit_eV": 0.51, "dimensions_of_bonding": 3, "is_polar": false, "nearest_neighbours_Å": {"Bi–S": 2.7, "Sr–S": 2.91}, "neighbours": {"Sr": "8 S (2 at 2.91, 4 at 3.09 and 2 at 3.73 Å)", "Bi": "6 S at 2.70 to 2.88 Å [BiS₆ octahedron, angles 85 to 95°]", "S1": "4 Bi at 2.86 Å and 2 Sr at 3.73 Å", "S2": "2 Bi at 2.70 Å and 2 Sr at 2.91 Å", "S3": "3 Bi (2 at 2.79 and 1 at 2.88 Å) and 2 Sr at 3.09 Å"}, "lowest_mixture_of_other_formulas": [{"formula": "Sr4Bi6S13", "space_group": "P2_1/m", "share_of_atoms": 0.821, "formation_energy_eV_per_atom": -1.178, "structure_is_by_analogy": true}, {"formula": "Bi2S3", "space_group": "Pnma", "share_of_atoms": 0.179, "formation_energy_eV_per_atom": -0.454, "structure_is_from": "the Materials Project"}], "energy_above_that_mixture_meV_per_atom": 21}, "structure": {"cell": {"a": 4.02, "b": 13.28, "c": 13.633}, "sites": [["Sr", "4c", 0, 0.114, 0.25], ["Bi", "8f", 0, 0.3662, 0.0719], ["S", "4a", 0, 0, 0], ["S", "4c", 0, 0.4552, 0.25], ["S", "8f", 0, 0.272, 0.6184]], "relaxed_in": "r²SCAN+rVV10", "before_relaxation": {"source": "a calculated one from the Alexandria database", "space_group": "Cmcm", "cell": {"a": 4.058, "b": 13.418, "c": 13.772}, "sites": [["Sr", "4c", 0, 0.1136, 0.25], ["Bi", "8f", 0, 0.3664, 0.0718], ["S", "4a", 0, 0, 0], ["S", "4c", 0, 0.4564, 0.25], ["S", "8f", 0, 0.2716, 0.6174]]}}, "notes_on_the_results": {"notes": ["Through its 8 S, Sr shares faces with 2 Sr, edges with 10 Bi, and corners with 2 Sr and 4 Bi. Through its 6 S, Bi shares edges with 5 Sr and 5 Bi, and corners with 2 Sr and 3 Bi (Bi–S–Bi 128 to 180°).", "Another structure of this formula, one built by analogy with a form of PbBi₂S₄, in space group Pnma, lies 20 meV per atom below the crystal. That structure has a formation energy of −1.048 eV per atom and 25.7 Å³ per atom, and is listed with 28 atoms in its primitive cell. On its own mesh of k-points, that structure's gap is 1.8 eV in r²SCAN+rVV10.", "The relaxed crystal is itself among the listed phases, one from Alexandria.", "No moments survive from a start with parallel spins.", "The band gap is direct, at the zone-boundary point k = (0, 1, 0). Here k is in the reciprocal axes of the conventional cell."], "on_the_method": {"known_error": "On compounds with a large volume per atom in our tests, it missed measured formation enthalpies by 0.06 eV per atom and volumes by 1.7% on average. Its competing phases and elements may have used any of our builds. Put on one zero, their energies agreed within 0.13 meV per atom in nine of ten, but about one magnetic run in fifty ended in another state."}}, "run_times": {"relaxation_and_ground_state": ["The learned potential PET-MAD, first guess at the structure, which DFT may not use (14 atoms): 9 s on 4 vCPUs (Intel Xeon).", "r²SCAN+rVV10 single point, 3 runs (14 atoms): from 11 s (20 k-points) to 17 s (108 k-points) on 4 vCPUs (AMD EPYC), summing to 44 s.", "r²SCAN+rVV10 relaxation (14 atoms, 24 k-points, 5 steps): 18 s on 4 vCPUs (AMD EPYC).", "r²SCAN+rVV10 single point with band energies, 2 runs (14 atoms, 24 k-points): 7 s (bands at 33 k-points) and 9 s (bands at 61 k-points) on 16 vCPUs (AMD EPYC).", "r²SCAN+rVV10+SOC single point with band energies, 2 runs (14 atoms, 20 k-points): 11 s (bands at 10 k-points) and 13 s (with a search for the band edges over many further k-points) on 16 vCPUs (AMD EPYC).", "Together these used 15 vCPU-minutes."]}}